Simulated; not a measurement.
{"formula": "Cs3AuTe2", "space_group": "R-3c", "property": "refractive index and optical absorption", "method": {"name": "r²SCAN+rVV10 by independent particles, moved to HSE06's gap, without excitons, local fields, phonons or spin–orbit coupling", "program": "dft", "known_error": "In our tests on 54 crystals with direct gaps over 1.2 eV, it missed the refractive index measured below the gap by 3% on average, while Abbe numbers were about a quarter too high, and absorption near the edge was often only half the measured."}, "notes": ["If p, d or f levels of Au and Te form a band edge, spin–orbit coupling mixes them, which can brighten a weak or forbidden transition, though not one that parity forbids.", "The onsets share the error of HSE06's gap. In our tests on 150 semiconductors to which it gave 1 to 4 eV, HSE06 missed the measured gap by 0.3 eV on average, and was up to about 1 eV too narrow in ionic ones.", "The remaining notes are on the crystal's structure and ground state.", "The gap in r²SCAN+rVV10 is typically 20 to 30% too narrow, by our tests.", "With spin–orbit coupling a gap in r²SCAN+rVV10 is usually too narrow, so it needn't be nearer the real one than the gap without."], "caution": "Some of these results are doubtful; see the notes after them.", "structure": {"cell": {"a": 10.362, "c": 19.61}, "sites": [["Cs", "18e", 0.2979, 0, 0.25], ["Au", "6b", 0, 0, 0], ["Te", "12c", 0, 0, 0.1325]], "relaxed_in": "r²SCAN+rVV10", "starting_structure": "a guess, made by putting other elements into another crystal's structure, and relaxing or resizing it with learned potentials"}, "values": {"refractive_index_at_long_wavelengths": 2.04, "electronic_permittivity": 4.14, "refractive_index_at_589_nm": 2.17, "refractive_index_at_589_nm_by_polarisation": {"across c": 2.01, "along c": 2.47}, "birefringence_at_long_wavelengths": 0.345, "birefringence_at_589_nm": 0.46, "abbe_number": 9.3, "onset_of_direct_absorption_at_1_per_μm_eV": 3.32, "onset_above_band_gap_eV": 0.56, "onset_of_direct_absorption_at_10_per_μm_eV": 3.61, "direct_absorption_at_589_nm_per_μm": 0, "efficiency_of_an_ideal_solar_cell_0.5_μm_thick_by_direct_absorption_percent": 2.3}, "ground_state": {"method": "r²SCAN+rVV10", "program": "dft", "energy_above_hull_meV_per_atom": 0, "magnetic_order": "none"}, "notes_on_the_results": {"notes": ["Every transition is moved up by 0.51 eV, which makes the least direct gap 2.76 eV, as in HSE06. That is also its band gap.", "The transition across r²SCAN+rVV10's least direct gap, at Γ, is forbidden or nearly so: its Kane energy 2|p|²/m is under 0.01 eV. The first transition at that point whose mean Kane energy is 1 eV or more lies 0.80 eV higher.", "Direct absorption that is under 1 per μm, but can still matter in a thick piece, begins at the least direct gap of 2.76 eV.", "The polarisations' onsets lie close together: their spread, from where one reaches 1 per μm to where all do, is 0.06 eV.", "Up to 10 eV, the mean ε₂, smoothed by 0.1 eV, has peaks of 7.2 at 4.2 eV and 5.5 at 5.9 eV.", "Sunlight (AM1.5G) offers 3.4 mA/cm² above the band gap of 2.76 eV, of which a film 500 nm thick on a mirror, with no reflection at its front, absorbs 1.0. With only the radiative loss of a perfect absorber with that gap, a film's efficiency would be 2.3%.", "Spin–orbit coupling, which is left out, narrows the least direct gap by 0.22 eV, and may move the onsets by as much. The Abbe number would be lower, with the edge so near to blue light."]}, "run_times": {"this_property": ["HSE06 single point with band energies (12 atoms, 3×3×3 k-mesh, bands at 3 k-points): 31 s on 16 vCPUs (AMD EPYC).", "r²SCAN+rVV10 single point with independent-particle optics (12 atoms, 32 k-points, 176 bands, k·p interpolation between the k-points): 2.0 min on 4 vCPUs (Intel Xeon).", "r²SCAN+rVV10 single point with independent-particle optics (12 atoms, 32 k-points, 1 k-point for the optics, 30 empty bands): 55 s on 4 vCPUs (Intel Xeon).", "Together these used 20 vCPU-minutes."]}}